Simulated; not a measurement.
{"formula": "CuSi2P3", "space_group": "Imm2", "property": "vacancy", "of": {"defect": "P vacancy", "site": ["P", "2b", 0, 0.5, 0.2521], "charge": 0}, "method": {"name": "r²SCAN supercell, relaxed in a fixed cell", "program": "dft", "known_error": "In 25 pure metals the vacancy's energy was 0.3 eV from the measured one on average and up to 1.1 eV off; no alloy or metallic compound was checked, and of magnetic compounds only two oxides, whose O vacancies were 0.3 and 0.9 eV too high."}, "notes": ["It is in a supercell of 54 atoms that repeats every 11.0 Å.", "In the compound the chemical potential of P is at most its element's, and wherever it is lower, the vacancy costs less by as much.", "An element's sites are numbered in the order in which the structure lists them."], "caution": "Some of these results are doubtful; see the notes after them.", "structure": {"cell": {"a": 3.682, "b": 11.034, "c": 5.274}, "sites": [["Cu", "2a", 0, 0, 0], ["Si", "4d", 0, 0.3367, 0.0096], ["P", "2b", 0, 0.5, 0.2521], ["P", "4d", 0, 0.1664, 0.2505]], "relaxed_in": "r²SCAN", "starting_structure": "a calculated one from the Alexandria database"}, "values": {"formation_energy_with_its_atom_put_in_its_element_eV": 2.16, "the_same_with_no_atom_moved_eV": 2.77, "element_as": "black P (space group Cmce; measured enthalpies start from red P or else from white P, which lies higher)", "change_of_net_moment_muB": 0.0}, "ground_state": {"method": "r²SCAN", "program": "dft", "energy_above_hull_meV_per_atom": 5, "magnetic_order": "none"}, "notes_on_the_results": {"notes": ["Of the sites that DFT relaxed, the cheapest is P1.", "Relaxing moves the nearest atoms: 2 Si by 0.13 Å inwards on average; 2 Cu by between 1.22 Å inwards and 0.12 Å outwards. The distances that shorten by 0.4 Å or more, to under 3.6 Å, are 2 Cu–Si from 3.65 to 2.30 Å, 1 Cu–Cu from 3.68 to 3.27 Å and 2 Cu–P from 4.36 to 3.37 Å.", "The defect shifts the Fermi level of so small a cell, so the energy can lie 0.5 eV above a lone defect's.", "A learned potential (PET-OMat) gave DFT its first guesses. It also pushed the atoms around this vacancy to look for other minima, and the lowest that it reached in that way led DFT to the form that counts. Such a search can miss a still lower one. Also relaxed: P1 from its first guess, 0.16 eV higher (its largest move is Si's 0.27 Å); P2, 0.84 eV higher (its largest move is Si's 0.54 Å and its tightest new contact is Si–Si at 3.03 Å).", "The remaining notes are on the crystal's structure and ground state.", "The crystal lies 5 meV per atom above another structure of this formula, one from Alexandria in space group Cc.", "The ground state's bands, in r²SCAN, touch or overlap only slightly, and that functional can close a real gap."]}, "run_times": {"this_property": ["The learned potential PET-OMat, relaxations of a supercell with a vacancy (53 atoms, 2 defect positions): 43 s on 16 vCPUs (AMD EPYC).", "r²SCAN relaxation in a fixed cell, 5 runs (16 k-points): from 1.8 min (53 atoms, 7 steps) to 4.6 min (53 atoms, 8 steps) on 16 vCPUs, summing to 14 min.", "r²SCAN single point, 11 runs (53 atoms): from 25 s (16 k-points) to 3.4 min (144 k-points) on 16 vCPUs, summing to 18 min.", "r²SCAN single point, 2 runs (6 atoms): 6 s (144 k-points) and 23 s (1,296 k-points) on 4 vCPUs (Intel Xeon).", "Together these used 8.6 vCPU-hours.", "Its runs, timed or not, include those on the perfect crystal, but not any shared ones behind its element's energy."]}}